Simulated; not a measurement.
{"formula": "CaNi2TeO6", "space_group": "R3", "property": "band gap", "method": {"name": "HSE06, without phonons or spin–orbit coupling, but for the values that name the coupling", "program": "dft", "known_error": "In our tests on 44 magnetic insulators of 3d metals, HSE06 missed the measured gap, mostly an edge of absorption, by 0.7 eV on average, and was usually too wide."}, "notes": ["The least direct gap is taken within one spin.", "HSE06's band edges were sought on its k-mesh, at points where the ground state's bands lie at or near their edges, and where its own levels pointed to a narrower gap. So a place that symmetry doesn't fix is usually taken from those bands, and is only rough.", "Excitations within a partly filled d shell can absorb light far below this gap.", "That is with the moments along c, and is only an estimate, since a magnet's band edges may be other states in the two methods.", "Coordinates of k are in the reciprocal axes of the conventional cell.", "The remaining notes are on the crystal's structure and ground state.", "r²SCAN+U can choose the wrong magnetic order, or give one to a crystal that really has none."], "structure": {"cell": {"a": 5.256, "c": 14.368}, "sites": [["Ca", "3a", 0, 0, 0], ["Ni", "3a", 0, 0, 0.2049], ["Ni", "3a", 0, 0, 0.7139], ["Te", "3a", 0, 0, 0.5161], ["O", "9b", 0.0182, 0.3406, 0.1165], ["O", "9b", 0.0722, 0.7042, 0.2709]], "relaxed_in": "r²SCAN+U (U = 2.4 eV on Ni)", "starting_structure": "a calculated one from the Alexandria database"}, "values": {"band_gap_eV": 3.9, "gap_type": "between opposite spins", "valence_top_at": "near k = (0, 0, 1.01)", "conduction_bottom_at": "Γ", "least_direct_gap_eV": 4.01, "least_direct_gap_at": "Γ", "band_gap_with_spin_orbit_eV": 3.9, "sizes_of_the_largest_moments_within_atomic_spheres_μB": {"Ni": 1.71}}, "ground_state": {"method": "r²SCAN+U", "program": "dft", "energy_above_hull_meV_per_atom": 18, "band_gap_eV": 2.88, "band_gap_with_spin_orbit_eV": 2.88, "magnetic_order": "ferrimagnetic"}, "notes_on_the_results": {"notes": ["The valence top is in the spin of the positive moments, and the conduction bottom in the other.", "Spin–orbit coupling doesn't change the gap in r²SCAN+U on this structure, and so is taken not to change HSE06's.", "The remaining notes are on the crystal's structure and ground state.", "Its opposed Ni moments are equal, as in an antiferromagnet, and it counts as ferrimagnetic only because no symmetry relates their sites."]}, "run_times": {"this_property": ["HSE06 single point with band energies (10 atoms, 4×4×4 k-mesh, bands at 3 k-points, spin-polarised): 41 s on 16 vCPUs (AMD EPYC)."]}}